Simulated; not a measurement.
{"formula": "PuRuAsH2", "space_group": "Cmcm", "property": "plasma frequency and Fermi velocity", "method": {"name": "r²SCAN", "program": "The DFT code and BoltzTraP2 26.3.1", "known_error": "In our tests on 28 metals, its plasma frequencies missed the measured ones by 13% in the median and were mostly too high, most of all in the magnets Fe and FeSn, at 1.7 and 2.6 times the measured."}, "notes": ["BoltzTraP2 interpolated the bands from 1938 irreducible k-points. The sums over the Fermi surface are at 300 K, without spin–orbit coupling. The plasma frequency is Drude's, unscreened. All electrons are taken to have one mean free path λ, which isn't calculated. Correlations that make electrons heavier are left out.", "In reality an actinide's 5f bands are much changed by spin–orbit coupling and by correlation, which are left out, so these figures are only a rough guide wherever those bands reach the Fermi level.", "These are the figures of the magnetic order that is given, and can change much with that order.", "The remaining notes are on the crystal's structure and ground state.", "A partly filled 5f shell has several states in r²SCAN, and a calculation can end in one that is up to 0.1 eV per atom above the lowest, with another gap and another ranking of the magnetic orders. In our tests, r²SCAN's volumes for metals with moments on plutonium ran from 6% too small to 10% too large.", "The ground state's moments on plutonium are the spins alone, without the orbital moments that spin–orbit coupling brings. The real moments on plutonium, and their order, may be quite different, and in many such metals they vanish.", "DFT can miss strong correlation in the 5f bands of plutonium, so the real states at the Fermi level may be quite different.", "r²SCAN can give a metal moments that are too large, or that the real one lacks, and can choose the wrong order."], "structure": {"cell": {"a": 3.977, "b": 10.528, "c": 5.939}, "sites": [["Pu", "4c", 0, 0.2923, 0.25], ["Ru", "4a", 0, 0, 0], ["As", "4c", 0, 0.5762, 0.25], ["H", "8f", 0, 0.1593, 0.5645]], "relaxed_in": "r²SCAN", "starting_structure": "a calculated one from the Alexandria database"}, "values": {"plasma_frequency_eV": 2.54, "rms_fermi_velocity_1e5_m_per_s": 2.39, "resistivity_times_mean_free_path_1e-16_ohm_m2": 26.3, "lowest_plasma_frequency_eV": 1.33, "highest_plasma_frequency_eV": 3.03, "resistivity_times_mean_free_path_along_best_axis_1e-16_ohm_m2": 18.8, "resistivity_times_mean_free_path_along_worst_axis_1e-16_ohm_m2": 55.2, "spin_polarisation_of_current_percent": -45}, "ground_state": {"method": "r²SCAN", "program": "dft", "energy_above_hull_meV_per_atom": 0, "magnetic_order": "ferromagnetic"}, "notes_on_the_results": {"notes": ["The plasma frequency is 3.03 eV along c, 2.90 along a and 1.33 along b, with a root mean square of 2.54.", "The resistivity times λ is 18.8 × 10⁻¹⁶ Ω m² along c, 23.4 along a and 55.2 along b, with a harmonic mean of 26.3.", "The mean plasma frequency is 1.34 eV for the majority spin and 2.16 eV for the minority spin, which add in squares. In these sums the two spins have 0.45 and 0.08 states per eV and atom, with root-mean-square velocities of 1.37 and 5.25 × 10⁵ m/s. With one relaxation time, the current's spin polarisation is 45%, in favour of the minority spin."]}, "run_times": {"this_property": ["r²SCAN single point with band energies, 10 runs (10 atoms, 800 k-points, spin-polarised): from 61 s (bands at 120 k-points) to 2.8 min (bands at 320 k-points) on 16 vCPUs (Intel Xeon), summing to 18 min.", "BoltzTraP2, band interpolation and Boltzmann transport, 4 runs (10 atoms, 13 bands): from 5 s (120 irreducible k-points) to 21 s (1,938 irreducible k-points) on 4 vCPUs (Intel Xeon), summing to 40 s.", "Together these used 4.7 vCPU-hours."]}}